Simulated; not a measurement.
{"formula": "PaOTe", "space_group": "P4/nmm", "property": "electric field gradients and quadrupole couplings", "method": {"name": "r²SCAN+rVV10", "program": "dft", "known_error": "In our tests on 74 crystals, none a known magnet or with a U, 83 quadrupole couplings lay typically 10% from the measured ones, but small ones can be far off, and in four salts with nearly degenerate d orbitals Fe's Mössbauer splittings were mostly 1.6 to 3 times too large."}, "notes": ["The gradients are for atoms at rest. Vzz is the tensor's principal value of largest size. A coupling is the size of eQVzz/h, for the isotope's tabulated quadrupole moment Q (Stone, IAEA, INDC(NDS)-0833, 2021).", "Spin–orbit coupling is left out, which can move the gradients at and beside Pa and Te. In our tests it moved some heavy elements' by next to nothing, and Bi's in Bi₂Se₃ by over half.", "The gradients are those of the magnetic state, whose order, uneven filling of the orbitals or slight distortion can give a site a gradient or an asymmetry that the structure's symmetry forbids. Where it makes a site's atoms differ, the largest is given. An NQR line leaves out the hyperfine field of that order, which would split it.", "The remaining notes are on the crystal's structure and ground state.", "Few compounds of Pa have been made, so a missing competing phase is likelier than usual.", "A partly filled 5f shell has several states in r²SCAN, and a calculation can end in one that is up to 0.1 eV per atom above the lowest, with another gap and another ranking of the magnetic orders. In our tests, r²SCAN's volumes for metals with moments on uranium, plutonium or americium ran from 6% too small to 15% too large.", "The ground state's moments on protactinium are the spins alone, without the orbital moments that spin–orbit coupling brings. The real moments on protactinium, and their order, may be quite different, and in many such metals they vanish.", "DFT can miss strong correlation in the 5f bands of protactinium, so the real states at the Fermi level may be quite different.", "Without a U, r²SCAN+rVV10 can turn an insulating oxide or halide with moments into a metal.", "r²SCAN+rVV10 can give a metal moments that are too large, or that the real one lacks, and can choose the wrong order."], "caution": "Some of these results are doubtful; see the notes after them.", "values": {"sites": {"Pa": {"Vzz_1e21_V_per_m2": null}, "O": {"Vzz_1e21_V_per_m2": 0.23, "asymmetry": 0.0, "Vzz_axis": "along c", "isotope": "17O", "quadrupole_coupling_size_MHz": 0.144, "highest_NQR_line_MHz": 0.043}, "Te": {"Vzz_1e21_V_per_m2": -1.92, "asymmetry": 0.0}}}, "structure": {"origin_choice": 2, "cell": {"a": 3.928, "c": 8.478}, "sites": [["Pa", "2c", 0.25, 0.25, 0.1537], ["O", "2a", 0.75, 0.25, 0], ["Te", "2c", 0.25, 0.25, 0.6567]], "relaxed_in": "r²SCAN+rVV10", "starting_structure": "a calculated one from the Alexandria database"}, "ground_state": {"method": "r²SCAN+rVV10", "program": "dft", "energy_above_hull_meV_per_atom": 0, "magnetic_order": "ferromagnetic"}, "notes_on_the_results": {"notes": ["In 10²¹ V/m², Vzz comes out as +16.2 (asymmetry 0.00) at Pa. That isn't given as a value, since the f shell may be partly filled, and this calculation can't be relied on for which of its orbitals are filled.", "By Löwdin's projections, O's p orbital along the axis of Vzz holds 1.60 electrons, and the two across it 1.60 each on average. These counts move charge from anions to cations, so they compare only between sites with like neighbours, and to about 0.03 electron. In our tests an imbalance of under 0.2 electron followed the gradient poorly.", "At Te, a coarser mesh of k-points may change the gradient by up to a quarter, or by 0.04 × 10²¹ V/m² where it is small.", "The remaining notes are on the crystal's structure and ground state.", "Spin–orbit coupling takes the ground state's density of states at the Fermi level from 0.47 to 0.93 per eV per atom. So large a change may come from a sharp peak, and is then unreliable."]}, "run_times": {"this_property": ["r²SCAN+rVV10 single point with electric field gradients, 2 runs (6 atoms, spin-polarised): 27 s (1,440 k-points) and 91 s (3,072 k-points) on 16 vCPUs.", "r²SCAN+rVV10 single point (6 atoms, 768 k-points, spin-polarised): 2.1 min on 4 vCPUs (Intel Xeon).", "Together these used 40 vCPU-minutes."]}}